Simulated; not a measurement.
{"formula": "Tl2SiSe3", "space_group": "P-1", "property": "electronic permittivity and Born charges", "method": {"name": "HSE06 perturbation theory, with the ions held, on the structure from r²SCAN+rVV10", "program": "dft", "known_error": "In our tests of HSE06 on 19 crystals without moments, the electronic permittivity was typically 2% from the measured one, and at worst 35% too low."}, "notes": ["The indices and the reflectance, at normal incidence, hold well below the gap and above the vibrations, and the polarisability is by Clausius and Mossotti's relation. A single permittivity is a mean over directions, and the single index and the reflectance follow from the mean electronic permittivity. The principal indices are listed lowest first, and the birefringence is their spread.", "Tensors have x along a and y in the plane of a and b, and a Born tensor is that of the atom at its site's listed position, with a row for each direction of the field. An element's sites are numbered in the structure's order.", "The structure's stability wasn't tested in HSE06.", "The values leave out spin–orbit coupling.", "The remaining notes are on the crystal's structure and ground state.", "The gap in r²SCAN+rVV10 is typically 20 to 30% too narrow, by our tests."], "structure": {"cell": {"a": 6.802, "b": 6.878, "c": 8.693, "alpha": 111.47, "beta": 91.04, "gamma": 112.92}, "sites": [["Tl", "2i", 0.0598, 0.3888, 0.1686], ["Tl", "2i", 0.3216, 0.2461, 0.6048], ["Si", "2i", 0.4537, 0.0681, 0.1814], ["Se", "2i", 0.1145, 0.984, 0.2299], ["Se", "2i", 0.2849, 0.7407, 0.59], ["Se", "2i", 0.4733, 0.7358, 0.9947]], "relaxed_in": "r²SCAN+rVV10", "starting_structure": "a calculated one from the Materials Project"}, "values": {"electronic_permittivity": 7.28, "refractive_index": 2.7, "principal_refractive_indices": [2.592, 2.627, 2.868], "birefringence": 0.276, "reflectance_below_the_gap": 0.211, "electronic_polarisability_Å3_per_formula_unit": 27.7, "electronic_permittivity_tensor": [[6.89, 0.06, -0.46], [0.06, 6.9, -0.08], [-0.46, -0.08, 8.06]], "born_charges_e": [{"site": "Tl1", "mean": 2.07, "tensor": [[1.94, -0.15, -0.05], [-0.09, 2.04, -0.09], [-0.05, -0.06, 2.24]]}, {"site": "Tl2", "mean": 2.04, "tensor": [[1.72, -0.14, -0.38], [-0.14, 2.0, -0.18], [-0.44, -0.23, 2.38]]}, {"site": "Si", "mean": 2.39, "tensor": [[2.6, 0.59, -0.27], [0.36, 1.27, -0.05], [-0.36, 0.04, 3.3]]}, {"site": "Se1", "mean": -2.38, "tensor": [[-2.48, -0.06, -0.09], [-0.08, -1.77, -0.18], [0.35, -0.07, -2.88]]}, {"site": "Se2", "mean": -2.38, "tensor": [[-2.37, -0.14, 0.22], [-0.14, -2.12, 0.24], [-0.05, 0.12, -2.66]]}, {"site": "Se3", "mean": -1.74, "tensor": [[-1.4, -0.1, 0.57], [0.09, -1.43, 0.25], [0.56, 0.2, -2.38]]}]}, "ground_state": {"method": "r²SCAN+rVV10", "program": "dft", "energy_above_hull_meV_per_atom": 0, "magnetic_order": "none"}, "run_times": {"this_property": ["HSE06 single point (12 atoms, 18 k-points): 20 s on 16 vCPUs (AMD EPYC).", "HSE06 DFPT permittivity and Born charges with their ground state (12 atoms, 18 k-points, further k-points of its own for the field's response): 5.1 min on 32 vCPUs (AMD EPYC).", "Together these used 2.8 vCPU-hours."]}}